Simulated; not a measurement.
{"material": "amorphous SiO₂/largely crystalline HfO₂ with an oxide layer of 75% Mg and 25% La", "family": "dipole layers between amorphous silica and largely crystalline hafnia", "design": {"dopant": "La", "codopant": "Mg", "share": 75}, "added_cations_1e14_per_cm2": {"La": 1.81, "Mg": 5.44}, "method": "Learned potentials made this structure. NEP89 quenched the two films, and PET-MAD relaxed them, and then, with every mass set to 25 u, melted the middle of the stack at 5000 K, held it at 3200 K for 4.5 ps, cooled it to 1400 K in 9 ps and then to 100 K, and relaxed it. r²SCAN at 500 eV (PAW, Γ point, dipole correction) then relaxed it for up to 12 steps, towards 0.12 eV/Å. Atoms tagged 0 stayed where the potentials put them, and those tagged 2 moved as one body. The undoped stacks' and crystalline oxides' values were calculated beforehand in the DFT code, with the same PAW files. A threshold shift is the vacuum step of a blank, which is the same stack with a layer of HfO₂, less this stack's.", "check_against_measurements": "This method missed its check: for six elements, differences between mean shifts were 0.32 V off, where 0.25 was allowed and predicting no change gives 0.44. That supports a large change's direction, and not its size. The other quantities are unchecked.", "limits": "There is no silicon channel, gate metal or fixed charge, and the layer was put at the interface by hand. The potentials have no explicit long-range electrostatics. PET-MAD's energies favour large dipoles more than r²SCAN's do, so it probably exaggerates differences between layers. The slab's free faces can set its gap. The melt's height is fixed by an assumed volume for each oxide, which the added thickness mostly repeats.", "note": "This is one small glass. Its step scatters from glass to glass by 0.6 to 1.2 V, depending on the layer, so only the mean of many is a prediction. A state's shares are as the DFT code divides it among the atoms, and another division would give other shares.", "zero_of_the_shifts": "The blank only adds HfO₂ to HfO₂, which should shift nothing, yet its vacuum step lies 0.26 ± 0.05 V from that of the stack with no layer, for an unknown cause. So the zero of these shifts is unsure by about that much, and those from the blank were mostly more negative than the measured ones.", "threshold_shift_of_all_cells_V": {"mean": -0.414, "standard_error": 0.083, "cells": 127, "mean_from_the_stack_with_no_layer": -0.152}, "r2SCAN": {"vacuum_step_hafnia_less_silica_eV": 0.275, "slab_gap_eV": 3.712, "highest_filled_state_shares": {"O": 0.95, "Si": 0.0, "Hf": 0.05, "Mg": 0.0, "La": 0.0}, "lowest_empty_state_shares": {"O": 0.63, "Si": 0.31, "Hf": 0.01, "Mg": 0.03, "La": 0.02}, "threshold_shift_V": -1.159, "largest_force_left_eV_per_angstrom": 0.107, "dopants": {"La": {"effective_coordination_number": 4.39, "oxygen_bond_angstrom": 2.396, "share_of_its_oxygens_on_Si": 0.18, "share_of_its_oxygens_on_Hf": 0.91}, "Mg": {"effective_coordination_number": 4.0, "oxygen_bond_angstrom": 1.983, "share_of_its_oxygens_on_Si": 0.52, "share_of_its_oxygens_on_Hf": 0.62}}, "Si_O_Si_bridges": 41, "oxygens_on_one_Si": 13, "O_O_bonds": 0}, "structure_from_the_learned_potentials": {"cell_angstrom": [10.5, 10.5, 28.0], "elements": "O Si O O O O Si O O O Si O O Si O O Si Si Si O O Si O O O Si Si O Si O O O Si O O Si Si O O Si O Si O Si O O O O Si Si O O Si O O Si O O Si O O O O O O O Si O O O Si O O O Hf O O O O O Hf O O Hf O O Hf O O O Hf O O O Hf O O O Hf O Hf O O O O O O O O O O O Hf O O Hf Hf Hf O O Hf O O Hf Hf Hf Hf Hf Hf Hf O O O Hf Hf Hf O O O O O O Hf O Mg O O O Mg O O O Mg La Mg O O Mg O La Mg", "tags": "01001000101100110111010010110011010010011000100000010010000101110110111111221222111211221221211221211122211212222211212222212122211111112111121211111111111111111", "positions_angstrom": [[7.891, 5.193, 6.16], [9.268, 1.767, 10.197], [6.822, 0.282, 7.89], [1.609, 0.13, 7.841], [3.837, 0.847, 11.634], [0.536, 1.276, 5.719], [8.693, 3.921, 6.824], [8.406, 7.182, 7.862], [5.951, 9.858, 12.353], [0.491, 7.145, 7.754], [9.013, 4.661, 9.932], [7.763, 1.874, 9.689], [2.058, 3.404, 5.21], [9.74, 7.282, 8.8], [9.872, 6.043, 9.881], [7.282, 9.179, 9.746], [4.563, 2.6, 8.099], [4.63, 9.911, 11.487], [9.633, 8.016, 13.309], [7.613, 5.033, 10.585], [5.439, 8.671, 7.593], [8.638, 9.25, 10.606], [3.94, 5.146, 5.072], [1.858, 6.798, 5.481], [3.006, 6.275, 10.079], [4.308, 0.776, 5.77], [6.054, 5.397, 10.717], [3.058, 3.262, 11.995], [6.03, 9.64, 8.744], [7.02, 7.79, 5.687], [1.985, 10.415, 14.898], [5.004, 2.947, 13.893], [7.302, 1.797, 8.156], [9.793, 8.686, 9.602], [4.41, 7.724, 5.326], [0.564, 7.515, 6.158], [1.074, 1.276, 14.83], [9.622, 7.086, 5.53], [4.414, 2.258, 5.022], [3.175, 2.084, 10.878], [8.658, 8.354, 11.948], [1.221, 1.483, 8.643], [6.127, 2.892, 8.197], [3.434, 6.524, 5.808], [5.439, 4.152, 11.564], [3.928, 3.719, 7.144], [5.436, 10.142, 5.413], [4.317, 1.161, 7.362], [8.194, 6.815, 6.281], [3.628, 3.622, 5.556], [8.135, 2.38, 6.872], [0.68, 8.186, 13.052], [0.884, 2.815, 6.14], [3.536, 6.479, 7.417], [10.123, 1.387, 8.898], [1.424, 10.497, 6.219], [8.848, 4.271, 8.385], [2.868, 0.084, 5.482], [5.616, 8.594, 5.977], [8.046, 3.914, 14.819], [0.703, 9.109, 5.9], [0.331, 1.656, 13.43], [1.774, 1.641, 10.154], [4.857, 9.886, 9.821], [10.112, 3.799, 6.051], [3.976, 2.65, 9.578], [3.944, 6.038, 8.88], [1.507, 2.741, 7.656], [5.384, 5.414, 9.142], [5.683, 6.778, 11.364], [4.37, 3.92, 12.766], [3.544, 8.795, 12.004], [9.032, 9.349, 14.154], [6.578, 1.026, 19.324], [10.045, 0.703, 21.449], [8.297, 10.087, 21.162], [4.716, 3.631, 18.35], [6.545, 9.765, 22.974], [8.296, 7.364, 20.97], [8.293, 2.114, 20.963], [1.611, 5.614, 17.919], [10.402, 6.063, 19.069], [4.81, 1.768, 16.601], [4.794, 8.618, 22.551], [10.095, 3.044, 18.516], [7.797, 6.094, 16.905], [1.294, 8.62, 22.555], [1.294, 4.841, 21.165], [7.691, 1.624, 16.87], [4.794, 10.088, 21.159], [8.294, 3.365, 22.549], [6.414, 8.669, 18.645], [8.295, 4.839, 21.162], [5.17, 6.839, 17.106], [6.607, 2.567, 15.176], [3.046, 2.072, 22.918], [3.049, 7.324, 22.927], [3.814, 9.174, 17.997], [6.544, 5.952, 21.453], [1.975, 2.617, 15.212], [8.54, 0.066, 15.893], [3.914, 5.413, 13.357], [4.792, 4.84, 21.163], [6.541, 7.324, 22.922], [6.544, 2.073, 22.916], [3.094, 6.212, 19.212], [6.203, 6.128, 19.391], [4.791, 7.365, 20.967], [1.411, 7.626, 17.35], [4.792, 2.114, 20.962], [10.041, 2.071, 22.921], [1.294, 10.089, 21.162], [3.044, 0.703, 21.447], [1.291, 7.367, 20.972], [10.293, 1.138, 15.842], [8.373, 2.028, 18.805], [8.296, 8.617, 22.553], [4.4, 6.405, 15.189], [3.043, 9.766, 22.975], [1.291, 2.116, 20.965], [4.793, 3.365, 22.548], [10.046, 9.764, 22.978], [10.042, 7.322, 22.931], [4.713, 7.664, 18.952], [10.044, 5.955, 21.456], [3.521, 3.363, 16.369], [1.293, 3.367, 22.551], [6.546, 0.702, 21.447], [3.043, 5.955, 21.455], [2.438, 9.184, 16.662], [7.72, 1.203, 14.251], [2.944, 5.335, 16.246], [7.631, 3.844, 18.446], [7.041, 8.043, 16.954], [4.829, 1.697, 18.691], [6.15, 4.977, 17.837], [6.544, 4.513, 22.976], [8.872, 9.013, 17.2], [9.223, 6.562, 13.926], [2.159, 3.357, 17.877], [3.061, 1.075, 19.34], [10.044, 4.512, 22.978], [1.158, 1.736, 18.736], [3.042, 4.513, 22.978], [7.67, 5.828, 14.897], [9.152, 0.355, 11.129], [3.288, 8.044, 15.032], [9.916, 0.638, 19.351], [9.219, 0.614, 13.118], [0.14, 4.988, 16.493], [6.754, 9.55, 15.693], [5.444, 4.439, 15.905], [2.317, 9.02, 13.512], [10.411, 4.226, 14.543], [9.245, 4.9, 17.925], [1.287, 10.419, 17.742], [9.623, 3.298, 10.729], [6.678, 8.906, 13.81], [6.243, 7.126, 14.668], [10.386, 8.585, 18.928], [3.809, 6.891, 11.765]]}, "structure_after_r2SCAN": {"cell_angstrom": [10.5, 10.5, 28.0], "elements": "O Si O O O O Si O O O Si O O Si O O Si Si Si O O Si O O O Si Si O Si O O O Si O O Si Si O O Si O Si O Si O O O O Si Si O O Si O O Si O O Si O O O O O O O Si O O O Si O O O Hf O O O O O Hf O O Hf O O Hf O O O Hf O O O Hf O O O Hf O Hf O O O O O O O O O O O Hf O O Hf Hf Hf O O Hf O O Hf Hf Hf Hf Hf Hf Hf O O O Hf Hf Hf O O O O O O Hf O Mg O O O Mg O O O Mg La Mg O O Mg O La Mg", "tags": "01001000101100110111010010110011010010011000100000010010000101110110111111221222111211221221211221211122211212222211212222212122211111112111121211111111111111111", "positions_angstrom": [[7.891, 5.193, 6.16], [9.279, 1.791, 10.178], [6.822, 0.282, 7.89], [1.609, 0.13, 7.841], [3.844, 1.026, 11.624], [0.536, 1.276, 5.719], [8.693, 3.921, 6.824], [8.406, 7.182, 7.862], [6.008, 10.079, 12.186], [0.491, 7.145, 7.754], [8.992, 4.671, 9.928], [7.772, 1.907, 9.676], [2.058, 3.404, 5.21], [9.74, 7.282, 8.8], [9.856, 6.051, 9.883], [7.266, 9.158, 9.706], [4.563, 2.6, 8.099], [4.628, 10.095, 11.426], [9.475, 8.262, 13.303], [7.587, 5.028, 10.586], [5.439, 8.671, 7.593], [8.616, 9.289, 10.568], [3.94, 5.146, 5.072], [1.858, 6.798, 5.481], [3.029, 6.445, 10.067], [4.308, 0.776, 5.77], [6.047, 5.493, 10.701], [2.93, 3.459, 11.876], [6.03, 9.64, 8.744], [7.02, 7.79, 5.687], [1.769, 10.772, 14.704], [4.698, 3.195, 13.883], [7.302, 1.797, 8.156], [9.778, 8.702, 9.576], [4.41, 7.724, 5.326], [0.564, 7.515, 6.158], [0.844, 1.612, 14.564], [9.622, 7.086, 5.53], [4.414, 2.258, 5.022], [3.124, 2.218, 10.855], [8.564, 8.41, 11.896], [1.221, 1.483, 8.643], [6.127, 2.892, 8.197], [3.434, 6.524, 5.808], [5.349, 4.325, 11.585], [3.928, 3.719, 7.144], [5.436, 10.142, 5.413], [4.317, 1.161, 7.362], [8.194, 6.815, 6.281], [3.628, 3.622, 5.556], [8.135, 2.38, 6.872], [0.517, 8.468, 13.048], [0.884, 2.815, 6.14], [3.536, 6.479, 7.417], [10.119, 1.398, 8.872], [1.424, 10.497, 6.219], [8.848, 4.271, 8.385], [2.868, 0.084, 5.482], [5.616, 8.594, 5.977], [7.725, 4.242, 14.766], [0.703, 9.109, 5.9], [0.144, 1.879, 13.126], [1.76, 1.663, 10.146], [4.833, 9.989, 9.764], [10.112, 3.799, 6.051], [3.942, 2.727, 9.551], [3.958, 6.105, 8.889], [1.507, 2.741, 7.656], [5.386, 5.453, 9.124], [5.718, 6.922, 11.259], [4.179, 4.16, 12.707], [3.55, 8.993, 11.978], [8.782, 9.612, 14.049], [6.183, 1.493, 19.201], [9.648, 1.178, 21.321], [7.901, 10.562, 21.034], [4.309, 4.091, 18.218], [6.149, 10.24, 22.846], [7.899, 7.839, 20.842], [7.896, 2.589, 20.834], [1.262, 6.043, 17.762], [10.061, 6.498, 18.941], [4.524, 2.181, 16.531], [4.398, 9.093, 22.423], [9.723, 3.453, 18.369], [7.461, 6.486, 16.824], [0.897, 9.095, 22.426], [0.897, 5.316, 21.036], [7.433, 1.936, 16.764], [4.397, 10.563, 21.031], [7.897, 3.84, 22.42], [6.027, 9.12, 18.512], [7.898, 5.314, 21.034], [4.835, 7.249, 16.979], [6.334, 2.86, 15.132], [2.649, 2.548, 22.79], [2.652, 7.799, 22.799], [3.421, 9.574, 17.843], [6.148, 6.428, 21.325], [1.698, 2.969, 14.984], [8.294, 0.401, 15.796], [3.734, 5.671, 13.23], [4.396, 5.315, 21.035], [6.144, 7.8, 22.794], [6.147, 2.548, 22.788], [2.708, 6.666, 19.079], [5.826, 6.568, 19.261], [4.394, 7.84, 20.839], [1.051, 8.015, 17.171], [4.396, 2.589, 20.834], [9.644, 2.546, 22.793], [0.897, 10.564, 21.034], [2.647, 1.178, 21.319], [0.894, 7.842, 20.844], [10.015, 1.501, 15.527], [8.005, 2.43, 18.7], [7.899, 9.092, 22.425], [4.134, 6.753, 15.091], [2.646, 10.241, 22.846], [0.894, 2.591, 20.836], [4.396, 3.84, 22.42], [9.649, 10.239, 22.85], [9.645, 7.797, 22.802], [4.345, 8.096, 18.822], [9.647, 6.43, 21.328], [3.207, 3.745, 16.205], [0.896, 3.842, 22.422], [6.15, 1.177, 21.318], [2.646, 6.43, 21.327], [2.084, 9.566, 16.487], [7.459, 1.536, 14.151], [2.613, 5.713, 16.095], [7.249, 4.227, 18.298], [6.731, 8.437, 16.883], [4.432, 2.166, 18.615], [5.784, 5.386, 17.728], [6.147, 4.988, 22.848], [8.566, 9.379, 17.12], [9.039, 6.841, 13.957], [1.804, 3.697, 17.669], [2.667, 1.493, 19.216], [9.647, 4.987, 22.85], [0.79, 2.148, 18.579], [2.646, 4.988, 22.85], [7.399, 6.163, 14.849], [9.124, 0.378, 11.082], [3.027, 8.391, 14.939], [9.547, 1.061, 19.215], [8.96, 0.894, 13.048], [-0.21, 5.376, 16.413], [6.51, 9.889, 15.555], [5.124, 4.837, 15.788], [2.182, 9.319, 13.376], [10.079, 4.5, 14.512], [8.886, 5.309, 17.842], [0.918, 10.831, 17.55], [9.619, 3.323, 10.702], [6.556, 9.156, 13.729], [5.967, 7.433, 14.52], [10.119, 9.012, 18.835], [3.854, 7.098, 11.719]]}, "run_times": ["melt and quench of 2 cells with the learned potential PET-MAD, 64 runs (161 atoms): 1,964 to 5,217 s each on 4 vCPUs (AMD EPYC, Intel Xeon).", "r²SCAN relaxation, 127 runs (161 atoms): 102 to 968 s each on 16 vCPUs (AMD EPYC, Intel Xeon).", "HSE06 single point, 4 runs (161 atoms): 380 to 702 s each on 16 vCPUs (AMD EPYC, Intel Xeon)."]}